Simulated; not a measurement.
{"reaction": "[Zr(OH)₄(H₂O)₂] + C₃H₇NO₂ ⇌ [Zr(C₃H₇NO₂)(OH)₄(H₂O)] + H₂O", "what": "Exchange of hydroxide, oxide or water for C₃H₇NO₂, to give Zr(IV) with 1 × β-alaninate, at a net charge of 0", "ligand": {"name": "β-alaninate", "as_a_neutral_molecule": "C₃H₇NO₂", "SMILES_without_its_movable_protons,_and_with_its_donors_numbered": "[NH2:1]CCC([O-:2])=[O:3]"}, "about": "An equilibrium in water at 25 °C and infinite dilution, of the sort that decides what wet etches, cleans and polishes dissolve and keep in solution. A complex here has one central atom, and is given in its lowest form found, with whatever number of bound waters that has. Ions and ligands are crossed to fill series, so many of these species would really precipitate, polymerise or react further, or form too slowly to be seen, and none of that is considered.", "series": ["Exchange of hydroxide, oxide or water for C₃H₇NO₂, to give M(IV) with 1 × β-alaninate, at a net charge of 0", "Exchange of hydroxide, oxide or water for L, with a charge of 0, to give Zr(IV) with 1 × L, at a net charge of 0", "Exchange of hydroxide, oxide or water for C₃H₇NO₂, to give Zr(IV) with n × β-alaninate, at a net charge of 0", "Exchange of hydroxide, oxide or water for C₃H₇NO₂, to give Zr(IV) with 1 × β-alaninate, at a net charge of q"], "method": {"solvent": "There are two models of the water, both inside a continuum. The fuller one gives each solute 12 explicit outer waters, beyond any that are bound to its centre. The other has no outer waters. The continuum has no hydrogen bonds, and hydrates small or highly charged ions too weakly, so without outer waters a reaction that neutralises charge is often too favourable by many powers of ten.", "structures": "The learned potential OrbMol-v2, with a cheap continuum and corrections from DFT, searched the number of bound waters, the donors, the protons' places, the shape and the conformation. The lowest forms were then relaxed in B3LYP-D4 by PySCF, in C-PCM water with SMD's radii, with def2-SVP on H to F, def2-TZVP on heavier atoms (less the main groups' f functions), and diffuse functions on N, chalcogens and halogens. They were ranked by their free energy in ωB97M-V, the main method, less 8 kJ/mol for each bound water, which is our estimate of its gain from outer waters. The lowest was given outer waters, as were any close second and any likely form with one or two more bound waters, which may last only among outer ones. The lowest of those was then taken, by that method and the potential's vibrations, or by DFT's own where those were in doubt. It's used in every method. The model with no outer waters uses the form from which that cluster was begun, which needn't be its own lowest. Except under its clusters, a species is described below as it is with no outer waters.", "outer_waters": "The learned potential searched about 250 arrangements of the outer waters on that form, and B3LYP-D4 relaxed the whole of the likeliest cluster in which the solute keeps its protons and ligands. Its vibrations are from one-sided differences of DFT's forces, less the potential's estimate of their anharmonic error. A solute X has the chemical potential of X(H₂O)₁₂, less that of (H₂O)₁₂ at a twelfth of the liquid's concentration. One minimum so stands for the liquid's many arrangements. Bound waters may come off as it relaxes, which leaves more than 12 outer ones, and those further ones are subtracted at water's own chemical potential. The solute's conformation isn't searched again among the waters, so it may keep an inner hydrogen bond that they would really open. A free ligand, or an ion with only water's ligands, usually has the mean of two or three independent searches. Any CCSD(T) value with outer waters is ωB97M-V's, plus what CCSD(T) changes in the reaction without them, in which each proton is for this counted as H₃O⁺ less H₂O. There is none if a species has another form among the waters.", "free_energies": "All methods share the terms for nuclear motion: a rigid rotor with B3LYP-D4's unscaled harmonic vibrations, from differences of its forces, with Grimme's free-rotor entropy for modes under about 100 cm⁻¹. Small imaginary wavenumbers, which waters' nearly free turns often give, count as real. The terms include the spin's multiplicity and the symmetry number, which for a complex and its clusters is that of its donors on the nearest ideal polyhedron, halved if it's chiral and its ligand isn't. A linear complex has the whole molecule's, if that is larger. Other forms, conformers and orbital degeneracy aren't counted. Solutes are at 1 mol/L, and water is the pure liquid.", "stand_ins": "So it searched again, with a closed-shell element standing in for the centre, for the outer waters of [Zr(OH)₄(H₂O)₂], and for the outer waters of [Zr(C₃H₇NO₂)(OH)₄(H₂O)]. DFT relaxed both results with the real element, and the second was taken if it was clearly lower or a new form.", "energies": "Final energies are single points by PySCF, in the def2-TZVPD basis with density fitting, in SMD's continuum of water at 25 °C, with SMD18's radii for Br and I and at least 2 Å for each metal. Elements past Kr have def2's scalar-relativistic core potentials, and there is no other relativity, no spin–orbit coupling and no counterpoise correction. The second continuum is C-PCM, with 1.2 times the van der Waals radii (1.32 Å for H, and at least 2.4 Å for metals) and no surface tensions. The values in a vacuum are on the same structures. There most ions with two or more negative charges don't bind their last electrons, which only the basis holds in. CCSD(T) is a composite estimate of its basis limit in a vacuum, with ωB97M-V's solvation energy added: Hartree–Fock in quadruple zeta, MP2's correlation extrapolated from triple and quadruple zeta (both by PySCF), and Psi4's DLPNO-CCSD(T) less its local MP2 in triple zeta, with its normal cut-offs, but for a tight one on pairs and looser ones on triples. The bases are jun-cc-pV(n+d)Z for H, B to F and Al to Cl, cc-pwCVnZ for the d block, and aug-cc-pwCVnZ less its highest diffuse shell for the heavier p block, with core potentials from Cu on. The d block's outer cores and the heavier p block's d shells are correlated, and other cores are frozen. On 14 small reactions of ours, the local approximation was 0.014 eV (0.6% of their mean size) from canonical CCSD(T) on average, and at most 0.04 eV (3%), and bound every complex a little too weakly. ", "water": "With outer waters, a water molecule's chemical potential is the step from (H₂O)₁₂ to (H₂O)₁₃, by the means of about 16 searches of each. Without them, it's that of one molecule in the continuum, at 55.34 mol/L.", "properties": "Charges, spins and Wiberg's bond orders are of ωB97M-V's orbitals in SMD, in intrinsic atomic orbitals that are built on the free atoms' Hartree–Fock orbitals. The frontier levels are that calculation's too, where the lowest empty one is often a diffuse state, and the dipole is about the centre of mass.", "tests": "Of 464 species that were searched again with twice the starts, 13 came out over 14 kJ/mol lower with outer waters, which is 2.5 powers of ten in a constant, and 13 as much higher. The largest fall was 25 kJ/mol. Of 925 searches of outer waters on ions that had several, 1 ended over 25 kJ/mol above their middle one, or the lower of two. Such a stray is left out, but wouldn't be noticed in a complex with a ligand, which nearly always has only one. In 189 reactions with no outer waters, ωB97M-V/def2-QZVPPD was 2.9 kJ/mol from the main method on average (4.2% of their free energies' mean size). In 189 reactions with no outer waters, ωB97M-V by Psi4 was 0.9 kJ/mol from the main method on average (1.3% of their free energies' mean size).", "runs": "The runs below include those on rival forms, whose warnings needn't apply to the forms that are used."}, "results": [{"model": "with 12 outer waters", "equation": "[Zr(OH)₄(H₂O)₂] + C₃H₇NO₂ ⇌ [Zr(C₃H₇NO₂)(OH)₄(H₂O)] + H₂O", "known_error": "We found too few measured constants of this sort to check it. As a rough guide, this is the check of our binding constants. Against 553 binding constants that were measured, or follow from measured constants, ωB97M-V's values with 12 outer waters were 2.5 powers of ten off on average (50% of their mean size), with a mean error of +1.8.", "scatter": "Independent searches of one solute's outer waters scatter by about 6 kJ/mol, which here is a standard deviation of about 1.3 in the value.", "log₁₀ K of exchange": {"ωB97M-V": 3.8, "PBE0-D3(BJ)": 4.6, "r²SCAN-D4": 3.4, "CCSD(T)": 4.1}, "agreement": "The 4 methods agree in sign, and span 1.2, or 32% of ωB97M-V's value. They share the structures and the model of the water, whose errors aren't in that spread."}, {"model": "with no outer waters", "equation": "[Zr(OH)₄(H₂O)₂] + C₃H₇NO₂ ⇌ [Zr(C₃H₇NO₂)(OH)₄(H₂O)] + H₂O", "known_error": "We found too few measured constants of this sort to check it. As a rough guide, this is the check of our binding constants. Against 553 binding constants that were measured, or follow from measured constants, ωB97M-V's values with no outer waters were 9.3 powers of ten off on average (185% of their mean size), with a mean error of +9.3.", "log₁₀ K of exchange": {"ωB97M-V": 3.2, "PBE0-D3(BJ)": 3.4, "r²SCAN-D4": 3.5, "LC-ωPBE-D3(BJ)": 3.3, "CCSD(T)": 3.5}, "agreement": "The 5 methods agree in sign, and span 0.3, or 9% of ωB97M-V's value. They share the structures and the model of the water, whose errors aren't in that spread.", "in_another_continuum": {"ωB97M-V in C-PCM": 5.1}}], "free_energy's_parts_kJ_per_mol": {"ωB97M-V energy in a vacuum": -89.1, "ωB97M-V SMD solvation": 39.2, "B3LYP-D4 nuclear motion, with spin and symmetry": 31.9, "total with no outer waters": -18.0, "ωB97M-V change to the model with outer waters": -3.4, "total with 12 outer waters": -21.5}, "species": [{"species": "[Zr(OH)₄(H₂O)₂]", "spin": "singlet", "coordination_number": 6, "shape": "distorted octahedral", "opposite_each_other": ["H₂O and OH", "H₂O and OH", "OH and OH"], "bonds_to_the_centre": [{"donor": "OH", "B3LYP-D4_lengths_Å": [2.015, 2.015, 2.033, 2.061], "ωB97M-V_bond_orders": [0.83, 0.83, 0.79, 0.7]}, {"donor": "H₂O", "B3LYP-D4_lengths_Å": [2.362, 2.386], "ωB97M-V_bond_orders": [0.27, 0.25]}], "ωB97M-V_charges_e": {"Zr": 1.71, "H₂O, on average": 0.15, "OH, on average": -0.51}, "most_positive_proton": {"on": "O", "ωB97M-V_charge_e": 0.434, "B3LYP-D4_bond_length_Å": 0.97}, "ωB97M-V_levels_eV": {"highest filled": -10.62, "lowest empty": 0.563}, "ωB97M-V_dipole_D": 12.21, "ωB97M-V_SMD_solvation_energy_kJ_per_mol": -176.8, "CCSD_T1_diagnostic": 0.0161, "B3LYP-D4_zero_point_energy_kJ_per_mol": 250.1, "symmetry_number": 2, "searched": {"relaxations by the learned potential": 264, "constitutions ranked by DFT": 14, "forms that DFT began to relax": 6}, "other_forms": [{"form": "[Zr(OH)₄(H₂O)]", "spin": "singlet", "shape": "trigonal bipyramidal", "donors": {"OH": 4, "H₂O": 1}, "free_energy_above_it_with_no_outer_waters_kJ_per_mol": {"ωB97M-V": 7.4, "PBE0-D3(BJ)": 0.7, "r²SCAN-D4": 7.3, "LC-ωPBE-D3(BJ)": 3.1}}, {"form": "[Zr(OH)₄(H₂O)₃]", "spin": "singlet", "shape": "capped octahedral", "donors": {"H₂O": 3, "OH": 4}, "free_energy_above_it_with_no_outer_waters_kJ_per_mol": {"ωB97M-V": 27.1, "PBE0-D3(BJ)": 32.0, "r²SCAN-D4": 24.3, "LC-ωPBE-D3(BJ)": 34.2}}], "its_clusters_with_outer_waters": [{"hydrogen_bonds_given_to_the_outer_waters": 7, "hydrogen_bonds_taken_from_them": 5, "ωB97M-V_charge_on_them_e": 0.01, "B3LYP-D4_bonds_to_the_centre_Å": {"OH": [2.018, 2.043, 2.054, 2.1], "H₂O": [2.294, 2.315]}, "ωB97M-V_chemical_potential_less_that_with_no_outer_waters_kJ_per_mol": -18.4}, {"hydrogen_bonds_given_to_the_outer_waters": 7, "hydrogen_bonds_taken_from_them": 4, "ωB97M-V_charge_on_them_e": 0.1, "B3LYP-D4_bonds_to_the_centre_Å": {"OH": [2.018, 2.028, 2.04, 2.074], "H₂O": [2.307, 2.366]}, "ωB97M-V_chemical_potential_less_that_with_no_outer_waters_kJ_per_mol": -4.7}, {"hydrogen_bonds_given_to_the_outer_waters": 8, "hydrogen_bonds_taken_from_them": 7, "ωB97M-V_charge_on_them_e": -0.05, "B3LYP-D4_bonds_to_the_centre_Å": {"OH": [2.003, 2.031, 2.077, 2.115], "H₂O": [2.304, 2.339]}, "ωB97M-V_chemical_potential_less_that_with_no_outer_waters_kJ_per_mol": -9.5}]}, {"species": "C₃H₇NO₂", "spin": "singlet", "the_ligands'_movable_protons_are_on": {"amine N": 1}, "most_positive_proton": {"on": "N", "ωB97M-V_charge_e": 0.381, "B3LYP-D4_bond_length_Å": 1.027}, "ωB97M-V_most_negative_donor's_charge_e": -0.76, "ωB97M-V_levels_eV": {"highest filled": -9.791, "lowest empty": 1.087}, "ωB97M-V_dipole_D": 16.39, "ωB97M-V_SMD_solvation_energy_kJ_per_mol": -177.6, "CCSD_T1_diagnostic": 0.0147, "B3LYP-D4_zero_point_energy_kJ_per_mol": 287.7, "symmetry_number": 1, "searched": {"relaxations by the learned potential": 352, "constitutions ranked by DFT": 4, "forms that DFT began to relax": 11}, "its_clusters_with_outer_waters": [{"hydrogen_bonds_given_to_the_outer_waters": 2, "hydrogen_bonds_taken_from_them": 5, "ωB97M-V_charge_on_them_e": -0.2, "ωB97M-V_chemical_potential_less_that_with_no_outer_waters_kJ_per_mol": -11.3}, {"hydrogen_bonds_given_to_the_outer_waters": 1, "hydrogen_bonds_taken_from_them": 4, "ωB97M-V_charge_on_them_e": -0.18, "ωB97M-V_chemical_potential_less_that_with_no_outer_waters_kJ_per_mol": -4.4}, {"hydrogen_bonds_given_to_the_outer_waters": 2, "hydrogen_bonds_taken_from_them": 5, "ωB97M-V_charge_on_them_e": -0.21, "ωB97M-V_chemical_potential_less_that_with_no_outer_waters_kJ_per_mol": -8.9}]}, {"species": "[Zr(C₃H₇NO₂)(OH)₄(H₂O)]", "spin": "singlet", "coordination_number": 6, "shape": "distorted octahedral", "opposite_each_other": ["H₂O and OH", "OH and OH", "OH and carboxyl O of C₃H₇NO₂"], "bonds_to_the_centre": [{"donor": "carboxyl O of C₃H₇NO₂", "B3LYP-D4_lengths_Å": [2.201], "ωB97M-V_bond_orders": [0.41]}, {"donor": "OH", "B3LYP-D4_lengths_Å": [2.027, 2.031, 2.034, 2.111], "ωB97M-V_bond_orders": [0.81, 0.8, 0.79, 0.59]}, {"donor": "H₂O", "B3LYP-D4_lengths_Å": [2.375], "ωB97M-V_bond_orders": [0.26]}], "ωB97M-V_charges_e": {"Zr": 1.69, "C₃H₇NO₂": 0.19, "OH, on average": -0.51, "H₂O": 0.15}, "the_ligands'_movable_protons_are_on": {"amine N": 1}, "most_positive_proton": {"on": "O", "ωB97M-V_charge_e": 0.432, "B3LYP-D4_bond_length_Å": 0.971}, "ωB97M-V_levels_eV": {"highest filled": -10.136, "lowest empty": 0.661}, "ωB97M-V_dipole_D": 25.12, "ωB97M-V_SMD_solvation_energy_kJ_per_mol": -284.4, "CCSD_T1_diagnostic": 0.016, "B3LYP-D4_zero_point_energy_kJ_per_mol": 484.5, "symmetry_number": 1, "searched": {"relaxations by the learned potential": 220, "constitutions ranked by DFT": 32, "forms that DFT began to relax": 9}, "other_forms": [{"form": "[Zr(C₃H₆NO₂)(OH)₃(H₂O)]", "spin": "singlet", "shape": "octahedral", "donors": {"amine N of C₃H₆NO₂": 1, "carboxyl O of C₃H₆NO₂": 1, "OH": 3, "H₂O": 1}, "free_energy_above_it_with_no_outer_waters_kJ_per_mol": {"ωB97M-V": -10.6, "PBE0-D3(BJ)": -8.3, "r²SCAN-D4": -0.1, "LC-ωPBE-D3(BJ)": -13.5}}, {"form": "[Zr(C₃H₆NO₂)(OH)₃(H₂O)₂]", "spin": "singlet", "shape": "capped octahedral", "donors": {"amine N of C₃H₆NO₂": 1, "carboxyl O of C₃H₆NO₂": 1, "OH": 3, "H₂O": 2}, "free_energy_above_it_with_no_outer_waters_kJ_per_mol": {"ωB97M-V": 12.2, "PBE0-D3(BJ)": 19.9, "r²SCAN-D4": 20.4, "LC-ωPBE-D3(BJ)": 16.4}}], "B3LYP-D4_harmonic_wavenumbers_cm⁻¹": "33 49 69 72 97 112 129 132 164 166 175 179 203 212 216 244 254 258 268 290 304 330 362 381 419 444 453 482 510 514 538 559 582 596 614 654 739 862 883 961 968 1066 1121 1127 1256 1318 1346 1389 1408 1423 1454 1538 1566 1606 1613 1639 2524 3056 3099 3110 3162 3450 3510 3649 3755 3822 3836 3836 3848", "B3LYP-D4_atoms_Å": "Zr 0.000 0.000 0.000; N -1.378 -2.946 2.641; C -1.698 -1.902 3.658; C -0.447 -1.228 4.198; C 0.340 -0.408 3.183; O -0.322 0.043 2.177; O 1.553 -0.199 3.362; H -0.949 -2.557 1.729; H -2.228 -3.455 2.371; H -2.370 -1.180 3.177; H -2.243 -2.393 4.475; H -0.756 -0.533 4.998; H 0.228 -1.960 4.667; O 0.290 -0.375 -1.975; O -2.370 -0.153 -0.047; O 1.963 0.186 0.472; O -0.338 -2.055 0.344; O -0.511 1.951 -0.260; H -0.727 -3.645 3.021; H 0.531 -1.226 -2.365; H -2.757 -0.910 0.420; H -2.901 0.620 0.204; H 2.141 0.169 1.432; H -0.577 -2.637 -0.390; H -1.371 2.368 -0.406", "forms_compared_with_outer_waters": {"about": "Each is from its own search, and as DFT left it. Their free energies are by ωB97M-V and the learned potential's vibrations, and are unsure by about 10 kJ/mol. ", "forms": [{"form": "[Zr(C₃H₇NO₂)(OH)₄(H₂O)]", "spin": "singlet", "shape": "octahedral", "donors": {"carboxyl O of C₃H₇NO₂": 1, "OH": 4, "H₂O": 1}, "the_ligands'_movable_protons_are_on": {"amine N": 1}, "free_energy_kJ_per_mol": 0}, {"form": "[Zr(C₃H₆NO₂)(OH)₃(H₂O)]", "spin": "singlet", "shape": "octahedral", "donors": {"amine N of C₃H₆NO₂": 1, "carboxyl O of C₃H₆NO₂": 1, "OH": 3, "H₂O": 1}, "free_energy_kJ_per_mol": 23}]}, "its_clusters_with_outer_waters": [{"hydrogen_bonds_given_to_the_outer_waters": 5, "hydrogen_bonds_taken_from_them": 7, "ωB97M-V_charge_on_them_e": -0.18, "B3LYP-D4_bonds_to_the_centre_Å": {"carboxyl O of C₃H₇NO₂": [2.179], "OH": [2.04, 2.061, 2.066, 2.084], "H₂O": [2.317]}, "ωB97M-V_chemical_potential_less_that_with_no_outer_waters_kJ_per_mol": -31.5}], "the_first_cluster's_B3LYP-D4_atoms_Å": "Zr 0.000 0.000 0.000; N -1.782 -2.920 2.147; C -2.554 -1.913 2.928; C -1.661 -1.107 3.860; C -0.605 -0.282 3.142; O -0.920 0.134 1.970; O 0.493 -0.046 3.684; H -1.062 -2.494 1.510; H -2.410 -3.436 1.516; H -3.070 -1.263 2.212; H -3.310 -2.459 3.508; H -2.299 -0.396 4.413; H -1.175 -1.747 4.610; O 0.955 -0.182 -1.844; O -2.179 -0.501 -0.610; O 1.699 0.478 1.022; O 0.082 -2.054 0.202; O -0.691 1.880 -0.487; H -1.295 -3.590 2.783; H 1.119 0.632 -2.344; H -2.499 -1.437 -0.514; H -2.884 0.072 -0.189; H 1.593 0.475 1.991; H -0.194 -2.704 -0.475; H -1.412 2.077 -1.100; O -3.235 2.326 2.689; H -3.841 3.044 2.925; H -2.409 2.778 2.372; O -2.614 -0.196 -3.359; H -3.499 -0.546 -3.538; H -2.510 -0.254 -2.381; O -0.838 -3.770 -1.850; H -0.652 -3.122 -2.587; H -0.495 -4.629 -2.137; O -0.338 -4.421 4.076; H 0.044 -5.270 3.809; H 0.430 -3.792 4.114; O -4.089 0.986 0.479; H -4.826 0.420 0.752; H -3.805 1.460 1.305; O -3.058 -3.074 -0.473; H -3.882 -3.212 -0.963; H -2.344 -3.464 -1.034; O 3.131 -1.751 -2.117; H 2.307 -1.198 -2.038; H 2.822 -2.666 -2.042; O 3.941 -0.978 0.457; H 3.172 -0.387 0.664; H 3.776 -1.252 -0.474; O 2.296 -3.047 1.418; H 2.985 -2.402 1.140; H 1.476 -2.712 0.967; O 1.713 -2.619 4.039; H 1.320 -1.722 4.053; H 1.978 -2.751 3.090; O -0.342 -1.812 -3.613; H -1.195 -1.329 -3.684; H 0.181 -1.238 -2.996; O -0.939 3.412 1.706; H -0.831 2.889 0.862; H -1.020 4.336 1.427"}], "run_times": ["a search by a learned potential (OrbMol-v2, with a cheap continuum), with single points by B3LYP-D4 in C-PCM water in PySCF, 3 runs (3 to 21 atoms): 18 to 189 s each on 8 vCPUs (AMD EPYC).", "relaxation of the likeliest forms by B3LYP-D4 in C-PCM water, in PySCF, 2 runs (18 to 28 atoms): 296 to 1,056 s each on 8 vCPUs (AMD EPYC, Intel Xeon).", "a search by a learned potential (OrbMol-v2, with a cheap continuum), with single points and forces by B3LYP-D4 in C-PCM water in PySCF, 2 runs (13 to 21 atoms): 146 to 198 s each on 8 vCPUs (AMD EPYC, Intel Xeon).", "relaxation of the likeliest forms by B3LYP-D4 in C-PCM water, in PySCF, 3 runs (3 to 13 atoms): 17 to 253 s each on 4 vCPUs (AMD EPYC, Intel Xeon).", "vibrations by B3LYP-D4 in C-PCM water, in PySCF, 3 runs (3 to 13 atoms): 5 to 289 s each on 4 vCPUs (AMD EPYC).", "def2-TZVPD single points in PySCF, in four functionals in SMD water, and in ωB97M-V also in C-PCM and a vacuum, 10 runs (3 to 25 atoms): 11 to 1,214 s each on 4 vCPUs (AMD EPYC, Intel Xeon).", "vibrations by B3LYP-D4 in C-PCM water, in PySCF, 5 runs (15 to 25 atoms): 212 to 1,206 s each on 16 vCPUs (AMD EPYC, Intel Xeon).", "a search for forms with more bound waters by a learned potential (OrbMol-v2, with a cheap continuum), with single points by B3LYP-D4 in C-PCM water in PySCF, 2 runs (21 to 31 atoms): 81 to 157 s each on 8 vCPUs (Intel Xeon).", "a search of outer waters by a learned potential (OrbMol-v2, with a cheap continuum), 8 runs (49 to 61 atoms): 812 to 1,320 s each on 32 vCPUs (AMD EPYC, Intel Xeon).", "relaxation with outer waters by B3LYP-D4 in C-PCM water, in PySCF, 13 runs (49 to 61 atoms): 532 to 1,551 s each on 16 vCPUs (AMD EPYC, Intel Xeon).", "a search of outer waters by a learned potential (OrbMol-v2, with a cheap continuum), with a closed-shell stand-in for the centre, 5 runs (51 to 61 atoms): 748 to 1,655 s each on 32 vCPUs (AMD EPYC, Intel Xeon).", "vibrations with outer waters by B3LYP-D4 in C-PCM water, in PySCF, 12 runs (49 to 61 atoms): 1,407 to 3,832 s each on 32 vCPUs (AMD EPYC, Intel Xeon).", "def2-TZVPD single points in PySCF, in three functionals in SMD water, 6 runs (49 to 51 atoms): 658 to 1,027 s each on 16 vCPUs (AMD EPYC, Intel Xeon).", "a search by a learned potential (OrbMol-v2, with a cheap continuum), with single points and forces by B3LYP-D4 in C-PCM water in PySCF (31 atoms): 967 s on 16 vCPUs (AMD EPYC).", "def2-TZVPD single points in PySCF, in three functionals in SMD water, 2 runs (58 to 61 atoms): 1,196 to 1,390 s each on 32 vCPUs (AMD EPYC)."]}